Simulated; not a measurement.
{"formula": "Ag2NiMnO4", "space_group": "P2/m", "property": "refractive index and optical absorption", "method": {"name": "r²SCAN+U by independent particles, moved to HSE06's gap, without excitons, local fields, phonons or spin–orbit coupling", "program": "dft", "known_error": "We have no test on magnets, and in our tests on 54 other crystals with direct gaps over 1.2 eV, it missed the refractive index measured below the gap by 3% on average."}, "notes": ["HSE06 can hold up moments and open a false gap in a compound that is really a metal, as many with one d electron or a mixed valence are.", "The onsets share the error of HSE06's gap. In our tests on 44 magnetic insulators of 3d metals, HSE06 missed the measured gap, mostly an edge of absorption, by 0.7 eV on average, and was usually too wide.", "The remaining notes are on the crystal's structure and ground state.", "In our tests on oxides, the gap in r²SCAN with a U missed measured ones by 0.5 eV on average, and was about as often too wide as too narrow.", "r²SCAN+U can choose the wrong magnetic order, or give one to a crystal that really has none."], "caution": "Some of these results are doubtful; see the notes after them.", "values": {"refractive_index_at_long_wavelengths": 2.7, "electronic_permittivity": 7.29, "refractive_index_at_589_nm": 3.25, "refractive_index_at_589_nm_by_polarisation": {"at 6° from a": 3.05, "nearly perpendicular to the ab plane": 3.24, "along b": 3.46}, "birefringence_at_long_wavelengths": 0.09, "birefringence_at_589_nm": 0.405, "abbe_number": null, "onset_of_direct_absorption_at_1_per_μm_eV": 1.91, "onset_above_band_gap_eV": 0.47, "onset_of_direct_absorption_at_10_per_μm_eV": 2.14, "direct_absorption_at_589_nm_per_μm": 5.8, "efficiency_of_an_ideal_solar_cell_0.5_μm_thick_by_direct_absorption_percent": 19.5}, "structure": {"cell": {"a": 5.189, "b": 2.948, "c": 6.424, "beta": 106.51}, "sites": [["Ag", "1a", 0, 0, 0], ["Ag", "1e", 0.5, 0.5, 0], ["Ni", "1f", 0, 0.5, 0.5], ["Mn", "1g", 0.5, 0, 0.5], ["O", "2m", 0.1325, 0, 0.3378], ["O", "2n", 0.4094, 0.5, 0.6615]], "relaxed_in": "r²SCAN+U (U = 2.4 eV on Ni and 1.7 eV on Mn)", "starting_structure": "a calculated one, made by putting other elements into a structure from the Materials Project or the Crystallography Open Database and relaxing it with the learned potential PET-OMat"}, "ground_state": {"method": "r²SCAN+U", "program": "dft", "energy_above_hull_meV_per_atom": 0, "magnetic_order": "antiferromagnetic"}, "notes_on_the_results": {"notes": ["Every transition is moved up by 0.88 eV, which makes the least direct gap 1.45 eV, as in HSE06. That is also its band gap, to within 0.02 eV.", "The transition across r²SCAN+U's least direct gap is weak: its Kane energy 2|p|²/m is 0.03 eV, as a mean over polarisations. The first transition at that point whose mean Kane energy is 1 eV or more lies 2.70 eV higher.", "Direct absorption that is under 1 per μm, but can still matter in a thick piece, begins at the least direct gap of 1.45 eV.", "The polarisations' onsets lie close together: their spread, from where one reaches 1 per μm to where all do, is 0.01 eV.", "Up to 8 eV, the mean ε₂, smoothed, has peaks of 6.6 at 3.5 eV and 9.9 at 5.2 eV.", "Light of 589 nm lies above the direct gap, so the index there is the real part of a complex one, which we haven't tested and which can change fast with the wavelength. The mean index rises by 0.1236 from 656 to 486 nm, for an Abbe number of 18.2, which doesn't count, since the crystal absorbs at or near those wavelengths.", "Sunlight (AM1.5G) offers 31.3 mA/cm² above the band gap of 1.44 eV, of which a film 500 nm thick on a mirror, with no reflection at its front, absorbs 18.8. With only the radiative loss of a perfect absorber with that gap, a film's efficiency would be 19.5%. That is as uncertain as the absorption near the edge.", "The shift exceeds the gap that it corrects, so the strength of the absorption near the edge is uncertain. Where that absorption is strong, the index is uncertain too, even at long wavelengths. In a magnet one shift for all transitions is crude, and those within an ion's own shell, which colour many such crystals, are missing.", "The remaining notes are on the crystal's structure and ground state.", "In rougher runs, whose k-points may differ, another magnetic order has nearly the lowest one's energy, and a gap in r²SCAN+U that is about 0.4 eV narrower."]}, "run_times": {"this_property": ["HSE06 single point with band energies (16 atoms, 40 k-points, bands at 5 k-points, spin-polarised): 56 s on 16 vCPUs (AMD EPYC).", "r²SCAN+U single point with independent-particle optics, 2 runs (16 atoms, 480 k-points, spin-polarised): 54 s (1 k-point for the optics, 41 empty bands) and 32 min (64 empty bands) on 16 vCPUs (AMD EPYC).", "Together these used 9.0 vCPU-hours."]}}